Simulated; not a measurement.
{"material": "amorphous Ti₃₁La₂₈Zr₂₄W₁₇ oxide", "family": "optical oxide films and glasses", "design": {"base": "Ti", "second": "La", "second_percent": 28, "third": "Zr", "third_percent": 24, "fourth": "W", "fourth_percent": 17}, "nominal_atomic_percent": {"La": 9.24, "O": 67.0, "Ti": 10.23, "W": 5.61, "Zr": 7.92}, "method": "One cell of this glass, which learned potentials quenched from the melt and DFT then relaxed. One cell's values scatter about the glass's. Springs kept the hot anions from pairing. So fast a quench leaves more disorder than a real glass has, and the composition may really crystallise or unmix. VASP then calculated the cells in r²SCAN+rVV10 at one k-point, without spin. A cell counts as relaxed if no force is over 0.15 eV/Å. A learned potential proposes how the ions follow a strain or a field, and directions in which it slides are pinned. That can leave one cell's modulus a fifth too high. The moduli are Voigt's averages, an upper bound. Neighbours are counted within 1.32 times the cation's usual distance to its three nearest anions, and their means are over the cations. The mean bond length averages each kind of bond's median. The formation energy is from the elements' crystals and molecules, whose runs had their own cutoff and k-meshes, with no correction. The electrons' responses are plain r²SCAN's. The spectrum is of independent electrons on a finer mesh, with the empty bands raised by HSE06's shift. Tauc's line is fitted where α is 30,000 to 200,000 per cm, and no gap is given where it ends well below the cells' lowest transitions. The index is at 633 nm, from ε∞ in a finite field, with that spectrum's dispersion.", "check_against_measurements": {"summary": "Against measurements on dense films and bulk glasses of oxides and oxynitrides, this method's mean error, and its root-mean-square error in a change, were: density 1% low and 5% (45 cases); Young's modulus 18% low and 21% (29 cases); index 1% high and 3% (34 cases); dielectric constant κ 3% low and 37% (76 cases); Tauc gap 13% low and 23% (31 cases, and 1 with no value). Over amorphous materials of all sorts, they were 1% high and 2% for 50 bond lengths, and 1% high and 13% for 53 coordination numbers. No formation energy or thermal conductivity was compared.", "properties": {"density": {"bar": "met", "least_change_taken_as_resolved": "12%"}, "Young's modulus": {"bar": "missed, with an error in a change of 21% (23% among films), against a bar of 11% and 64% for predicting no change", "least_change_taken_as_resolved": "26%"}, "refractive index": {"bar": "missed, with an error in a change of 4.1% among films, against a bar of 3.5% and 19% for predicting no change", "least_change_taken_as_resolved": "7%"}, "dielectric constant κ": {"bar": "missed, with an error in a change of 37% (45% among films), against a bar of 15% and 90% for predicting no change", "least_change_taken_as_resolved": "57%"}, "Tauc gap": {"bar": "missed, with an error in a change of 23%, against a bar of 9% and 39% for predicting no change", "least_change_taken_as_resolved": "26%"}, "mean bond length": {"bar": "missed, with an error in a change of 2.7% among films, against a bar of 2% and 22% for predicting no change", "least_change_taken_as_resolved": "4%"}, "mean coordination number": {"bar": "missed, with an error in a change of 13% (15% among films), against a bar of 10% and 69% for predicting no change", "least_change_taken_as_resolved": "17%"}}}, "atoms_in_the_cell": {"La": 10, "O": 69, "Ti": 10, "W": 6, "Zr": 8}, "density_g_per_cm3": 5.733, "youngs_modulus_gpa": 90.794, "mean_coordination": 6.294, "mean_bond_length_angstrom": 2.16, "formation_energy_ev_per_atom": -3.333, "static_dielectric_constant": 23.542, "refractive_index": 2.16, "tauc_gap_ev": 4.196, "bulk_modulus_gpa": 104.788, "shear_modulus_gpa": 33.489, "electronic_dielectric_constant": 4.457, "hse06_gap_between_levels_at_gamma_ev": 4.162, "failures": [], "structure_from_the_learned_potential": {"cubic_cell_side_angstrom": 11.186, "positions_angstrom": {"La": [[4.926, 9.903, 8.575], [7.663, 10.26, 2.751], [0.142, 2.091, 3.986], [7.664, 8.134, 6.078], [4.1, 3.74, 1.001], [9.596, 2.39, 9.12], [6.473, 5.783, 8.838], [4.706, 1.522, 4.249], [2.965, 7.531, 2.593], [0.398, 4.626, 1.03]], "O": [[9.767, 0.166, 4.404], [7.198, 9.527, 8.053], [5.447, 10.823, 2.895], [4.403, 10.543, 6.151], [8.877, 0.292, 10.094], [3.557, 0.654, 8.7], [6.423, 3.592, 8.148], [8.793, 9.1, 10.232], [8.856, 6.922, 8.852], [2.377, 0.705, 4.948], [10.926, 10.382, 8.832], [1.899, 10.414, 7.338], [0.431, 7.587, 8.389], [7.905, 0.927, 1.277], [7.14, 3.588, 1.942], [2.4, 9.402, 9.766], [5.131, 5.991, 1.357], [3.063, 9.441, 3.992], [9.32, 8.344, 4.024], [2.157, 4.273, 10.753], [4.714, 5.258, 6.647], [11.106, 8.476, 10.859], [9.401, 2.814, 2.886], [0.503, 0.104, 11.113], [0.748, 0.099, 2.67], [0.892, 4.825, 8.059], [7.521, 8.186, 1.339], [5.484, 10.618, 11.146], [1.363, 2.449, 1.952], [9.828, 6.321, 1.636], [7.182, 1.544, 3.993], [2.503, 5.236, 2.16], [7.974, 3.029, 5.907], [7.372, 6.203, 11.008], [7.795, 2.78, 10.587], [9.839, 9.939, 1.604], [5.447, 7.525, 4.714], [10.502, 3.37, 6.097], [4.869, 8.583, 1.568], [0.585, 7.843, 3.1], [5.082, 2.326, 6.437], [3.637, 3.37, 3.4], [10.089, 6.231, 6.222], [0.408, 4.902, 3.569], [6.039, 3.94, 4.417], [4.491, 4.589, 9.65], [9.474, 9.324, 6.945], [5.516, 7.614, 7.341], [2.64, 6.699, 9.159], [2.617, 10.178, 1.234], [5.149, 2.235, 10.7], [9.314, 4.503, 8.082], [0.667, 1.861, 8.149], [1.798, 3.417, 5.371], [2.044, 7.202, 0.441], [10.705, 5.9, 10.279], [5.436, 7.781, 10.194], [10.204, 2.925, 0.212], [3.061, 8.156, 6.413], [8.811, 0.716, 7.52], [0.743, 9.569, 5.288], [8.795, 5.01, 4.279], [3.119, 6.108, 4.671], [3.661, 1.137, 1.838], [2.938, 3.302, 8.002], [2.345, 1.536, 10.81], [7.452, 5.496, 6.543], [6.191, 0.776, 8.752], [7.29, 10.261, 5.179]], "Ti": [[7.623, 3.381, 3.65], [4.455, 10.514, 1.442], [8.608, 2.622, 1.122], [1.284, 3.332, 7.122], [10.126, 10.23, 11.035], [10.392, 6.029, 8.492], [2.403, 4.586, 3.913], [2.742, 4.815, 9.194], [6.091, 3.831, 6.281], [8.742, 10.268, 8.497]], "W": [[6.005, 7.378, 0.653], [9.134, 4.638, 6.124], [1.546, 7.888, 10.081], [2.745, 10.256, 5.55], [4.367, 6.967, 5.995], [1.876, 0.798, 1.24]], "Zr": [[10.924, 9.64, 3.489], [9.146, 7.25, 10.998], [6.751, 1.016, 10.655], [4.784, 2.38, 8.663], [1.621, 0.388, 9.177], [8.245, 0.723, 5.578], [0.226, 9.219, 7.243], [10.259, 6.488, 3.534]]}}, "structure_relaxed_by_dft": {"cubic_cell_side_angstrom": 11.165, "positions_angstrom": {"La": [[4.917, 9.864, 8.561], [7.636, 10.199, 2.739], [0.169, 2.076, 4.0], [7.649, 8.098, 6.062], [4.082, 3.755, 1.001], [9.549, 2.388, 9.052], [6.463, 5.784, 8.823], [4.707, 1.544, 4.249], [3.013, 7.519, 2.597], [0.372, 4.59, 1.05]], "O": [[9.772, 0.157, 4.397], [7.2, 9.493, 8.039], [5.451, 10.856, 2.881], [4.376, 10.566, 6.129], [8.885, 0.28, 10.054], [3.561, 0.648, 8.682], [6.397, 3.599, 8.122], [8.804, 9.067, 10.213], [8.824, 6.911, 8.859], [2.351, 0.749, 4.885], [10.929, 10.319, 8.828], [1.855, 10.48, 7.277], [0.426, 7.557, 8.396], [7.903, 0.892, 1.247], [7.115, 3.574, 1.898], [2.437, 9.41, 9.698], [5.092, 5.987, 1.434], [3.074, 9.448, 3.958], [9.293, 8.326, 4.007], [2.139, 4.306, 10.735], [4.654, 5.27, 6.674], [11.125, 8.444, 10.861], [9.384, 2.806, 2.863], [0.53, 0.078, 11.096], [0.764, 0.078, 2.648], [0.851, 4.818, 8.061], [7.543, 8.15, 1.333], [5.488, 10.568, 11.097], [1.349, 2.447, 1.945], [9.799, 6.287, 1.669], [7.186, 1.555, 3.971], [2.466, 5.241, 2.181], [7.93, 3.032, 5.931], [7.339, 6.159, 11.013], [7.781, 2.766, 10.548], [9.824, 9.896, 1.593], [5.402, 7.518, 4.704], [10.463, 3.325, 6.1], [4.928, 8.593, 1.608], [0.598, 7.804, 3.111], [5.023, 2.365, 6.429], [3.602, 3.37, 3.395], [10.066, 6.207, 6.159], [0.385, 4.839, 3.581], [6.02, 3.925, 4.408], [4.49, 4.586, 9.667], [9.488, 9.241, 6.941], [5.489, 7.614, 7.335], [2.656, 6.705, 9.094], [2.648, 10.155, 1.197], [5.145, 2.216, 10.692], [9.248, 4.524, 8.057], [0.642, 1.855, 8.15], [1.793, 3.416, 5.396], [2.153, 7.224, 0.424], [10.662, 5.878, 10.284], [5.403, 7.748, 10.202], [10.194, 2.877, 0.175], [3.01, 8.192, 6.422], [8.825, 0.674, 7.487], [0.767, 9.542, 5.257], [8.748, 4.988, 4.265], [3.08, 6.116, 4.696], [3.657, 1.152, 1.83], [2.914, 3.298, 8.026], [2.336, 1.565, 10.777], [7.402, 5.513, 6.506], [6.191, 0.792, 8.709], [7.29, 10.233, 5.153]], "Ti": [[7.617, 3.396, 3.597], [4.468, 10.509, 1.43], [8.607, 2.59, 1.091], [1.268, 3.326, 7.135], [10.119, 10.213, 11.003], [10.372, 6.031, 8.504], [2.377, 4.588, 3.919], [2.755, 4.83, 9.185], [6.022, 3.877, 6.265], [8.765, 10.206, 8.469]], "W": [[5.998, 7.338, 0.679], [9.091, 4.603, 6.126], [1.58, 7.892, 10.061], [2.718, 10.275, 5.513], [4.319, 6.988, 5.999], [1.881, 0.798, 1.233]], "Zr": [[10.906, 9.607, 3.465], [9.121, 7.222, 11.019], [6.738, 1.0, 10.62], [4.768, 2.372, 8.648], [1.625, 0.386, 9.158], [8.24, 0.723, 5.552], [0.266, 9.174, 7.216], [10.246, 6.465, 3.573]]}}, "run_times": ["melt and quench on the learned potential PET-MAD-S 1.6 (with VASP's single points, to correct its pressure), 6 runs (97 to 103 atoms): 8,661 to 14,558 s each on 4 vCPUs (AMD EPYC).", "r²SCAN+rVV10 relaxation in VASP, 6 runs (97 to 103 atoms): 1,159 to 3,243 s each on 16 vCPUs (AMD EPYC, Intel Xeon).", "r²SCAN response to a field in VASP, 4 runs (97 to 103 atoms): 2,450 to 4,901 s each on 16 vCPUs (AMD EPYC, Intel Xeon).", "r²SCAN+rVV10 force constants in VASP, 4 runs (97 to 103 atoms): 882 to 1,284 s each on 16 vCPUs (AMD EPYC, Intel Xeon).", "r²SCAN+rVV10 elastic constants in VASP, 6 runs (97 to 103 atoms): 1,827 to 2,623 s each on 16 vCPUs (AMD EPYC).", "HSE06 levels in VASP, 4 runs (97 to 103 atoms): 496 to 662 s each on 16 vCPUs (AMD EPYC).", "r²SCAN optical spectrum in VASP, 4 runs (97 to 103 atoms): 903 to 1,698 s each on 16 vCPUs (AMD EPYC, Intel Xeon)."]}